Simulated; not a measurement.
{"formula": "CaCo2GeSi", "space_group": "I4mm", "property": "surface energy and work function", "of": {"face": "(1 0 1)", "terminations": ["half a plane of Ca, with Co at 0.89 Å and Ge at 1.34 Å beneath it as cut", "half a plane of Ca, with Co at 0.93 Å beneath it as cut"]}, "method": {"name": "r²SCAN on a slab", "program": "dft", "known_error": "In our r²SCAN tests, work functions were 0.2 eV too low on average and up to 0.7 (37 faces of 16 crystals), and five elements' mean surface energies within 21% of measurement; compounds' are untested."}, "notes": ["The slab has no spin, so any moment that Co would take up at the face is left out.", "The surface stress is rough: in our test on one face of a metal, it went from 0.8 to 1.9 N/m with the mesh and the thickness.", "The cut leaves half of one plane on each side, and a face that ends in a whole plane can have very different values.", "The cut breaks 19.0 Ca–Co (3.14 to 3.23 Å), 9.5 Ca–Ge (3.05 Å), 9.5 Ca–Si (3.08 Å), 9.5 Co–Co (2.76 Å), 4.7 Co–Ge (2.32 Å) and 4.7 Co–Si (2.24 Å) bonds per nm², for the two new faces together.", "The slab's two sides differ, so its energy and stress are their means, and any pair of numbers is in the order of the terminations.", "The slab is bare and stoichiometric. A learned potential (PET-OMat) chose its cut and starting positions, from which r²SCAN relaxed it, with its middle held. A reconstruction may have been missed, and no other thickness was tried.", "The remaining notes are on the crystal's structure and ground state.", "r²SCAN puts the magnetic metals Cr, Fe and Co too low in energy beside many of their compounds, so one that has been made can seem unstable, most of all where that element is among its competing phases."], "structure": {"cell": {"a": 3.898, "c": 10.088}, "sites": [["Ca", "2a", 0, 0, 0], ["Co", "4b", 0, 0.5, 0.2446], ["Ge", "2a", 0, 0, 0.3697], ["Si", "2a", 0, 0, 0.6356]], "relaxed_in": "r²SCAN", "starting_structure": "a calculated one from the Open Quantum Materials Database", "slab": {"atoms": 40, "thickness_A": 14.5, "surface_cell": {"a": 5.75, "b": 7.8, "gamma": 70.2}}}, "values": {"mean_surface_energy_J_per_m2": 1.83, "work_function_eV": [2.88, 2.84], "mean_tensile_surface_stress_averaged_over_directions_N_per_m": 0.8, "outer_atoms_move_out_from_slab_middle_A": [{"Ca": -0.11}, {"Ca": -0.13}]}, "ground_state": {"method": "r²SCAN", "program": "dft", "energy_above_hull_meV_per_atom": 19, "magnetic_order": "none"}, "notes_on_the_results": {"notes": ["Another cut of this face gives 1.91 J/m², as the mean of its two sides."]}, "run_times": {"this_property": ["The learned potential PET-OMat, first guess at the structure, which DFT may not use (5 atoms): 9 s on 4 vCPUs (Intel Xeon).", "The learned potential PET-OMat, screening and relaxations of candidate slabs, 3 runs (at most 112 atoms): from 44 s (1 face) to 3.0 min (12 faces) on 16 vCPUs, summing to 4.5 min.", "r²SCAN relaxation in a fixed cell, 5 runs (cell with vacuum): from 20 s (15 atoms, 100 k-points, 4 steps) to 2.6 min (40 atoms, 35 k-points, 5 steps) on 16 vCPUs (Intel Xeon), summing to 7.5 min.", "r²SCAN single point, 4 runs: from 73 s to 2.6 min (both of those: 5 atoms, 2,548 k-points) on 4 vCPUs (Intel Xeon), summing to 7.0 min.", "r²SCAN single point, 6 runs: from 33 s (20 atoms, 196 k-points, cell with vacuum) to 4.3 min (40 atoms, 70 k-points, cell with vacuum) on 16 vCPUs, summing to 10 min.", "Together these used 6.4 vCPU-hours.", "These runs were for 5 cuts of its faces together."]}}